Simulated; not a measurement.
{"formula": "Sc4RuCu2Ga", "space_group": "R-3m", "property": "surface energy and work function", "of": {"face": "(1 0 -1 1)", "termination": "half a plane of Ga, with Sc at 0.50 Å beneath it as cut"}, "method": {"name": "r²SCAN on a slab", "program": "dft", "known_error": "In our r²SCAN tests, work functions were 0.2 eV too low on average and up to 0.7 (37 faces of 16 crystals), and five elements' mean surface energies within 21% of measurement; compounds' are untested."}, "notes": ["The surface stress is rough: in our test on one face of a metal, it went from 0.8 to 1.9 N/m with the mesh and the thickness.", "The cut leaves half of one plane on each side, and a face that ends in a whole plane can have very different values.", "The cut breaks 17.1 Sc–Cu (2.78 to 2.85 Å), 14.2 Sc–Sc (3.16 to 3.38 Å), 11.4 Sc–Ga (2.85 to 2.91 Å), 8.5 Cu–Ga (3.24 Å), 5.7 Ru–Cu (3.27 Å) and 5.7 Sc–Ru (2.79 Å) bonds per nm², for the two new faces together.", "The slab is bare and stoichiometric. A learned potential (PET-OMat) chose its cut and starting positions, from which r²SCAN relaxed it. A reconstruction may have been missed, and no other thickness was tried."], "structure": {"cell": {"a": 4.596, "c": 22.612}, "sites": [["Sc", "6c", 0, 0, 0.1203], ["Sc", "6c", 0, 0, 0.3714], ["Ru", "3a", 0, 0, 0], ["Cu", "6c", 0, 0, 0.249], ["Ga", "3b", 0, 0, 0.5]], "relaxed_in": "r²SCAN", "starting_structure": "a calculated one from the Alexandria database", "slab": {"atoms": 48, "thickness_A": 11.8, "surface_cell": {"a": 7.99, "b": 9.19, "gamma": 73.3}}}, "values": {"surface_energy_J_per_m2": 1.66, "work_function_eV": 3.55, "tensile_surface_stress_averaged_over_directions_N_per_m": 1.9, "outer_atoms_move_out_from_slab_middle_A": {"Ga": -0.23}}, "ground_state": {"method": "r²SCAN", "program": "dft", "energy_above_hull_meV_per_atom": 0, "magnetic_order": "none"}, "notes_on_the_results": {"notes": ["Another cut of this face gives 1.72 J/m², as the mean of its two sides."]}, "run_times": {"this_property": ["The learned potential PET-OMat, first guess at the structure, which DFT may not use (8 atoms): 6 s on 4 vCPUs (AMD EPYC).", "The learned potential PET-OMat, screening and relaxations of candidate slabs, 3 runs (at most 112 atoms): from 33 s (1 face) to 3.0 min (15 faces) on 16 vCPUs (AMD EPYC), summing to 4.3 min.", "r²SCAN relaxation in a fixed cell, 6 runs (cell with vacuum): from 22 s (16 atoms, 64 k-points, 5 steps) to 1.9 min (48 atoms, 20 k-points, 6 steps) on 16 vCPUs, summing to 6.5 min.", "r²SCAN single point, 7 runs: from 41 s (32 atoms, 84 k-points, cell with vacuum) to 75 s (48 atoms, 42 k-points, cell with vacuum) on 16 vCPUs, summing to 6.5 min.", "r²SCAN single point, 4 runs: from 36 s (16 atoms, 144 k-points, cell with vacuum) to 84 s (8 atoms, 1,428 k-points) on 4 vCPUs (AMD EPYC), summing to 4.0 min.", "Together these used 4.9 vCPU-hours.", "These runs were for 6 cuts of its faces together."]}}